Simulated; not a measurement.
{"formula": "La2FeIr3P4", "space_group": "P-4m2", "property": "relaxed structure and formation energy", "method": {"name": "r²SCAN", "program": "dft", "known_error": "On magnetic metals in our tests, it missed measured formation enthalpies by 0.08 eV per atom and volumes by 2% on average. Its competing phases and elements may have used any of our builds. Put on one zero, their energies agreed within 0.13 meV per atom in nine of ten, but about one magnetic run in fifty ended in another state."}, "notes": ["A learned potential took the relaxation's first steps, and DFT finished it. No distortion of lower symmetry was looked for, except any that an order of spins or orbitals brings, so the crystal may be unstable against one.", "The values with spin–orbit coupling rest on a further run, with no atom moved and the spins started along c. All the others leave it out.", "The hull is built from a list of measured and predicted phases of these elements, in the same method. Most of those were relaxed by a learned potential and then loosely by DFT, which in a few left the potential's cell as it was.", "In our tests the cohesive energies of 22 transition metals missed by 0.4 eV per atom on average, and a compound carries its elements' errors in proportion.", "The states at the Fermi level are averaged over about 0.1 eV.", "A label such as Ir1 counts that element's sites, in the structure's order.", "Our list of phases has no other structure of this formula, so none was compared.", "r²SCAN puts the magnetic metals Cr, Fe and Co too low in energy beside many of their compounds, so one that has been made can seem unstable, most of all where that element is among its competing phases. In our tests, the formation energies of CoSb, Co₂P, Zr₂Co, HfCo₂, FeGe, FeSi and Cr₃Si lay about 0.1 to 0.2 eV per atom above measured ones, but those of Pt's alloys with Cr or Fe (CrPt₃, FePt, FePt₃ and Fe₃Pt) lay about as far below.", "r²SCAN can give a metal moments that are too large, or that the real one lacks, and can choose the wrong order."], "values": {"formation_energy_eV_per_atom": -1.067, "energy_above_hull_meV_per_atom": 31, "cohesive_energy_eV_per_atom": 5.81, "band_gap_eV": 0.0, "states_at_fermi_level_per_eV_per_atom": 0.47, "unenhanced_sommerfeld_coefficient_mJ_per_K2_per_mol_of_atoms": 1.1, "density_g_per_cm3": 10.08, "volume_Å3_per_atom": 17.04, "magnetic_order": "antiferromagnetic", "kind_of_order_is_decided_in_this_method": true, "net_moment_μB_per_formula_unit": 0.0, "formation_energy_with_spin_orbit_eV_per_atom": -1.059, "band_gap_with_spin_orbit_eV": 0.0, "states_at_fermi_level_with_spin_orbit_per_eV_per_atom": 0.49, "dimensions_of_bonding": 3, "is_polar": false, "nearest_neighbours_Å": {"Ir–P": 2.36, "Fe–P": 2.44, "La–P": 3.12}, "neighbours": {"La": "8 P (4 at 3.12 and 4 at 3.24 Å), 2 Fe at 3.24 Å and 7 Ir (6 at 3.24 and 1 at 3.34 Å) [1 more P at 3.67 Å]", "Fe": "4 P at 2.44 Å, 4 Ir at 2.99 Å and 4 La at 3.24 Å [FeP₄ tetrahedron, angles 104 to 120°]", "Ir1": "4 P at 2.44 Å, 4 Fe at 2.99 Å and 4 La at 3.24 Å [IrP₄ tetrahedron, angles 104 to 120°]", "Ir2": "5 P (4 at 2.36 and 1 at 2.48 Å) and 5 La (4 at 3.24 and 1 at 3.34 Å) [distorted IrP₅ square pyramid]", "P1 and P2": "4 Ir at 2.36 Å and 4 La at 3.12 Å", "P3": "2 Fe at 2.44 Å, 3 Ir (2 at 2.44 and 1 at 2.48 Å) and 4 La at 3.24 Å"}, "shortest_distances_of_other_pairs_Å": {"Ir–Ir": 3.66}, "lowest_mixture_of_other_formulas": [{"formula": "LaIr2P2", "space_group": "C2", "share_of_atoms": 0.722, "formation_energy_eV_per_atom": -1.153, "structure_is_from": "our own calculations"}, {"formula": "Fe3P", "space_group": "I-4", "share_of_atoms": 0.133, "formation_energy_eV_per_atom": -0.264, "structure_is_from": "the Materials Project"}, {"formula": "LaP", "space_group": "Fm-3m", "share_of_atoms": 0.111, "formation_energy_eV_per_atom": -1.823, "structure_is_from": "the Materials Project"}, {"formula": "IrP2", "space_group": "P2_1/c", "share_of_atoms": 0.033, "formation_energy_eV_per_atom": -0.829, "structure_is_from": "the Materials Project"}], "energy_above_that_mixture_meV_per_atom": 31}, "structure": {"cell": {"a": 4.235, "c": 9.499}, "sites": [["La", "2g", 0, 0.5, 0.2582], ["Fe", "1a", 0, 0, 0], ["Ir", "1b", 0.5, 0.5, 0], ["Ir", "2g", 0, 0.5, 0.6103], ["P", "1c", 0.5, 0.5, 0.5], ["P", "1d", 0, 0, 0.5], ["P", "2g", 0, 0.5, 0.8715]], "relaxed_in": "r²SCAN", "before_relaxation": {"source": "a calculated one from the Alexandria database", "space_group": "P-4m2", "cell": {"a": 4.199, "c": 9.567}, "sites": [["La", "2g", 0, 0.5, 0.2559], ["Fe", "1a", 0, 0, 0], ["Ir", "1b", 0.5, 0.5, 0], ["Ir", "2g", 0, 0.5, 0.614], ["P", "1c", 0.5, 0.5, 0.5], ["P", "1d", 0, 0, 0.5], ["P", "2g", 0, 0.5, 0.8715]]}}, "notes_on_the_results": {"notes": ["Through its 8 P, La shares faces with 4 La and 5 Ir, edges with 4 La, 2 Fe and 2 Ir, and corners with 4 La, 4 Fe and 8 Ir. Through its 4 P, Fe shares edges with 4 La and 4 Ir, and corners with 8 La, 4 Fe (Fe–P–Fe 120°) and 4 Ir. Through its 4 P, Ir1 shares edges with 4 La and 4 Fe, and corners with 8 La and 8 Ir (Ir–P–Ir 120°). Through its 5 P, Ir2 shares faces with 5 La, edges with 4 Ir, and corners with 4 La, 2 Fe and 6 Ir (Ir–P–Ir 120 to 127°).", "The formation energy is relative to double hcp La, ferromagnetic bcc Fe, fcc Ir and black P (measured enthalpies usually start from red P or else from white P, which lies higher)."]}, "run_times": {"relaxation_and_ground_state": ["The learned potential PET-OMat, first guess at the structure, which DFT may not use (10 atoms): 11 s on 4 vCPUs (AMD EPYC).", "r²SCAN single point, 3 runs (10 atoms): from 11 s (256 k-points, light settings) to 20 s (256 k-points, spin-polarised, light settings) on 4 vCPUs (AMD EPYC), summing to 44 s.", "r²SCAN single point, 7 runs (spin-polarised): from 14 s (20 atoms, 128 k-points, light settings) to 36 s (20 atoms, 288 k-points) on 16 vCPUs (AMD EPYC), summing to 2.6 min.", "r²SCAN relaxation, 3 runs (spin-polarised): from 28 s (10 atoms, 256 k-points, 6 steps) to 54 s (20 atoms, 288 k-points, 4 steps) on 16 vCPUs (AMD EPYC), summing to 2.0 min.", "r²SCAN single point with band energies (20 atoms, 288 k-points, bands at 91 k-points, spin-polarised): 82 s on 16 vCPUs (AMD EPYC).", "r²SCAN single point with density of states (20 atoms, 75 k-points, 600-point k-mesh for the density of states, spin-polarised): 32 s on 16 vCPUs (AMD EPYC).", "r²SCAN+SOC single point with density of states (20 atoms, 75 k-points, 600-point k-mesh for the density of states): 93 s on 16 vCPUs (AMD EPYC).", "Together these used 2.2 vCPU-hours."]}}